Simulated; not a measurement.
{"formula": "BaZn3Sn4O12", "space_group": "Im-3", "property": "point defect", "of": {"defect": "Al on Zn's site"}, "method": {"name": "HSE06 supercell at one k-point, with the atoms held where r²SCAN left them after a search in PBEsol, and corrected for its size", "program": "VASP 6.6.1, with our DFT code for the band gap and the permittivities, and pydefect 0.10.1 for the correction"}, "notes": ["Charges from +1 to −1 were calculated, in a supercell of 80 atoms whose images lie 11.0 Å apart. There, at one mean-value k-point, away from Γ, VASP relaxed eight defect structures with PBEsol, and then, with r²SCAN, the best at each charge that the defect held. A relaxation stops, often at its first step in the second functional, once it is predicted to gain under 4 meV more in the first or 8 meV in the second, and that gain is counted. One that runs out of steps may have up to 50 meV left. The size correction (after Kumagai and Oba) uses a static permittivity of 22.", "Only the nearest neighbours are listed, so longer bonds may be left out.", "The remaining notes are on the crystal's structure and ground state.", "The gap of an oxide of Zn, Cd, In or tetravalent Sn in r²SCAN is often half the real one."], "caution": "Some of these results are doubtful; see the notes after them.", "values": {"host_band_gap_eV": 2.95, "stable_charges": [1, 0], "transition_levels": [{"charges": "+1/0", "above_valence_band_eV": 2.95, "below_conduction_band_eV": 0.0, "kind": "shallow donor"}]}, "structure": {"cell": {"a": 7.794}, "sites": [["Ba", "2a", 0, 0, 0], ["Zn", "6b", 0, 0.5, 0.5], ["Sn", "8c", 0.25, 0.25, 0.25], ["O", "24g", 0, 0.1814, 0.3104]], "relaxed_in": "r²SCAN", "starting_structure": "a calculated one from the Alexandria database"}, "ground_state": {"method": "r²SCAN", "program": "our DFT code", "energy_above_hull_meV_per_atom": 79, "magnetic_order": "none"}, "notes_on_the_results": {"notes": ["VASP then ran HSE06 on two of the defect's structures and on the perfect cell, with the atoms held. Those are the states that were stable in r²SCAN or might become so, and the hybrid hasn't tested any other charge. The valence-band top is the perfect cell's highest level, moved by r²SCAN's step from its k-point to the true top, and the gap of 3.0 eV is HSE06's by our DFT code. These values leave out spin–orbit coupling, which hardly changes the ground state's gap.", "As the Fermi level rises through the gap, the defect's charge goes from +1 to 0. (+1/0) is shallow: no deeper state of its electron was found, and a hydrogen-like model with a calculated band mass of 0.24 free-electron masses binds it by under 0.01 eV. No negative state was found to be stable in the gap.", "Counting from the valence-band top, the study from r²SCAN's energies, in the same gap, has (+1/0) shallow, under 0.01 eV from the conduction-band bottom by a hydrogen-like model.", "At a charge of +1, it has 6 O at 1.95 to 2.26 Å, where Zn had 4 O at 2.04 Å, and lies 0.4 Å off the site.", "In HSE06 some of the charge is in a band at a charge of 0, so that state is left out.", "At a charge of −1 the extra electrons spread widely from each of the search's usual starting structures that settled in PBEsol, whose conduction band lies too low. So two distorted starting structures were relaxed again at a k-point where that band lies 0.82 eV higher. None gave a settled structure with those electrons localised in the gap. A DX centre isn't ruled out.", "These further numbers aren't settled. A state at a charge of 0 isn't counted, since some of the charge is in a band. If it is counted, then by HSE06's own states, at +1 and 0, (+1/0) lies 0.67 eV inside the conduction band. The energy of so spread an electron depends on the cell. At its one k-point, the perfect crystal's lowest empty level lies 0.94 eV above the conduction-band bottom, and the electron gains up to 0.14 eV by exchange with itself.", "A shallow level's depth isn't the hybrid's own, since the model takes its mass and permittivity from the study in r²SCAN. HSE06 often makes so wide a gap too narrow, by a few tenths of an eV or, in the widest, by over 2 eV, so levels may lie further from one edge or both than is given, and one just inside the true gap may be missed."], "on_the_method": {"known_error": "Twenty donors' levels were 0.13 eV from measured ones on average, but the eight deeper than 0.1 eV were 0.3 off and the worst 1.2."}}, "run_times": {"this_property": ["Our DFT code, r²SCAN single point (20 atoms, 32 k-points): 7 s on 4 vCPUs (Intel Xeon).", "Our DFT code, HSE06 single point with band energies (20 atoms, 32 k-points, bands at 1 k-point): 53 s on 16 vCPUs (Intel Xeon).", "Our DFT code, r²SCAN single point with band energies (20 atoms, 5×5×5 k-mesh, bands at 4 k-points): 11 s on 4 vCPUs (Intel Xeon).", "Our DFT code, r²SCAN DFPT Γ-point phonons, permittivity and Born charges with their ground state (20 atoms, 4×4×4 k-mesh, further k-points of its own for the field's response): 71 s on 16 vCPUs (Intel Xeon).", "Our DFT code, r²SCAN DFPT Γ-point phonons with their ground state (20 atoms, 256 k-points): 1.7 min on 16 vCPUs (Intel Xeon).", "pydefect, finite-size charge corrections, 7 runs: 1 to 3 s each on 4 vCPUs, summing to 17 s.", "Its runs, timed or not, include those on the perfect crystal, and the semilocal search for the defect's structures."]}}